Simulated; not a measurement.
{"formula": "AgIn5Se4S4", "space_group": "P-42m", "property": "dielectric response", "method": {"name": "r²SCAN perturbation theory for the field, and r²SCAN+rVV10 finite displacements for the vibrations, at 0 K", "program": "dft", "known_error": "In our tests against measurements, in r²SCAN, electronic permittivities over 5, in transition metals' compounds, were typically 16% too high (12 crystals), and static ones under 20 in those compounds were 13% off (10, mostly measured at room temperature)."}, "notes": ["In our tests on crystals that have gaps under 1.5 eV and no Pb or Bi, the electronic permittivity was up to 40% off.", "The indices and the reflectance, at normal incidence, hold well below the gap and above the vibrations, and the polarisability is by Clausius and Mossotti's relation. A single permittivity is a mean over directions, and the single index and the reflectance follow from the mean electronic permittivity. The principal indices are listed lowest first, and the birefringence is their spread.", "Tensors have x along a and y in the plane of a and b, and a Born tensor is that of the atom at its site's listed position, with a row for each direction of the field. An element's sites are numbered in the structure's order.", "The listed frequencies are harmonic, at Γ and transverse, with each degenerate set given once. Stability away from Γ wasn't calculated.", "The static permittivity is for a cell that keeps its shape, so it leaves out any part from a piezoelectric strain.", "The remaining notes are on the crystal's structure and ground state.", "r²SCAN+rVV10 puts Cu's and Ag's filled d levels too high, so such a compound's gap is typically 0.6 to 1.1 eV too narrow, and can close."], "caution": "Some of these results are doubtful; see the notes after them.", "structure": {"cell": {"a": 5.71, "c": 11.484}, "sites": [["Ag", "1a", 0, 0, 0], ["In", "1b", 0.5, 0.5, 0.5], ["In", "4m", 0, 0.5, 0.2566], ["Se", "4n", 0.2755, 0.2755, 0.1227], ["S", "4n", 0.2338, 0.2338, 0.6081]], "relaxed_in": "r²SCAN+rVV10", "starting_structure": "a calculated one, made by putting other elements into a structure from the Materials Project or the Crystallography Open Database and relaxing it with the learned potential PET-OMat"}, "values": {"static_permittivity": 10.5, "electronic_permittivity": 6.58, "ionic_permittivity": 3.89, "refractive_index": 2.56, "principal_refractive_indices": [2.552, 2.571, 2.571], "birefringence": 0.019, "reflectance_below_the_gap": 0.193, "electronic_polarisability_Å3_per_formula_unit": 58.1, "static_permittivity_tensor": [[10.9, 0, 0], [0, 10.9, 0], [0, 0, 9.6]], "electronic_permittivity_tensor": [[6.61, 0, 0], [0, 6.61, 0], [0, 0, 6.52]], "born_charges_e": [{"site": "Ag", "mean": 1.07, "tensor": [[1.04, 0, 0], [0, 1.04, 0], [0, 0, 1.13]]}, {"site": "In1", "mean": 2.88, "tensor": [[2.55, 0, 0], [0, 2.55, 0], [0, 0, 3.55]]}, {"site": "In2", "mean": 2.81, "tensor": [[3.22, 0.39, 0], [-0.56, 2.81, 0], [0, 0, 2.41]]}, {"site": "Se", "mean": -1.6, "tensor": [[-1.74, 0.81, -0.24], [0.81, -1.74, -0.24], [-0.01, -0.01, -1.31]]}, {"site": "S", "mean": -2.2, "tensor": [[-2.17, 0.51, 0.35], [0.51, -2.17, 0.35], [0.49, 0.49, -2.27]]}], "infrared_active_frequencies_cm-1": [33, 44, 49, 68, 85, 98, 103, 141, 148, 196, 217, 222, 238, 238, 252, 300, 302], "permittivity_that_each_adds": [0.42, 0.14, 0.16, 0.15, 0.0, 0.21, 0.23, 0.33, 0.02, 0.01, 0.06, 0.54, 0.11, 0.29, 0.81, 0.32, 0.11], "other_optical_frequencies_cm-1": [56, 65, 66, 137, 204, 223, 227, 248, 266, 292, 323], "highest_polar_longitudinal_frequency_cm-1": 325}, "ground_state": {"method": "r²SCAN+rVV10", "program": "dft", "energy_above_hull_meV_per_atom": 37, "magnetic_order": "none"}, "notes_on_the_results": {"notes": ["The least direct gap is only 0.83 eV in r²SCAN+rVV10, whose gaps are usually too narrow, so the electronic permittivity and the figures that grow with it may be too large. In our tests r²SCAN's ε∞ was 7% above measurement in GaAs, but 29% in Cu₂O, whose band edge has d states.", "Of the 3.89 that the ions add to the mean permittivity, 0.81 comes from the vibration at 252 cm⁻¹ (kinetic energy 81% S and 19% In), 0.54 from that at 222 cm⁻¹ (53% Se and 38% In) and 0.42 from that at 33 cm⁻¹ (46% Ag, 35% Se and 16% In). The polar vibrations' mean frequency, weighted by what each adds and taken over inverse squares, is 77 cm⁻¹.", "The lowest optical vibration's kinetic energy is 46% Ag, 35% Se and 16% In, and the highest one's 90% S."]}, "run_times": {"this_property": ["r²SCAN+rVV10 finite-difference Γ-point phonons with their ground state (14 atoms, 64 k-points): 2.2 min on 16 vCPUs (Intel Xeon).", "r²SCAN DFPT permittivity and Born charges with their ground state (14 atoms, 64 k-points, 216-point k-mesh for the density and further k-points of its own for the field's response): 74 s on 16 vCPUs (AMD EPYC).", "Together these used 55 vCPU-minutes."]}}